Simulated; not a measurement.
{"formula": "Ti2FePdCu2Al2", "space_group": "P-4m2", "property": "magnetic ground state among collinear orders", "method": {"name": "r²SCAN", "program": "dft", "known_error": "On metals of V to Ni other than oxides and halides in our tests, it told rightly whether a magnet has a net moment or is an antiferromagnet in 82 of 96, made strong magnets' net moments 14% too large on average, and gave moments to 13 of 22 that have no magnetic order. Its competing phases and elements may have used any of our builds. Put on one zero, their energies agreed within 0.13 meV per atom in nine of ten, but about one magnetic run in fifty ended in another state."}, "notes": ["The moments are spins alone, and a site's is that within a sphere whose radius is about 0.4 of its atom's shortest bond.", "r²SCAN puts the magnetic metals Cr, Fe and Co too low in energy beside many of their compounds, so one that has been made can seem unstable, most of all where that element is among its competing phases.", "Plain r²SCAN's moments in the antiferromagnetic metals that we tested were about right where the measured ones are large, but 1 to 2 μB too high where those are about 2 μB or less. Plain r²SCAN also gives moments, small or large, to many metals that have no magnetic order."], "caution": "Some of these results are doubtful; see the notes after them.", "structure": {"cell": {"a": 4.243, "c": 6.093}, "sites": [["Ti", "2g", 0, 0.5, 0.2396], ["Fe", "1a", 0, 0, 0], ["Pd", "1c", 0.5, 0.5, 0.5], ["Cu", "1b", 0.5, 0.5, 0], ["Cu", "1d", 0, 0, 0.5], ["Al", "2g", 0, 0.5, 0.759]], "relaxed_in": "r²SCAN", "starting_structure": "a calculated one from the Open Quantum Materials Database"}, "values": {"magnetic_order": "antiferromagnetic", "kind_of_order_is_decided_in_this_method": true, "net_moment_μB_per_formula_unit": 0.0, "site_moments_μB": {"Fe": [1.93, -1.93]}, "list_of_orders": [{"order": "the ground state's order (spins opposed in all of the Fe–Fe pairs at 4.24 Å and none at 6.09 Å)", "energy_meV_per_magnetic_atom": -40}, {"order": "spins opposed in all of the Fe–Fe pairs at 4.24 Å and all at 6.09 Å", "energy_meV_per_magnetic_atom": -32}, {"order": "spins opposed in none of the Fe–Fe pairs at 4.24 Å and all at 6.09 Å", "energy_meV_per_magnetic_atom": -14.8}, {"order": "parallel spins", "energy_meV_per_magnetic_atom": 0}]}, "ground_state": {"method": "r²SCAN", "program": "dft", "energy_above_hull_meV_per_atom": 11}, "notes_on_the_results": {"notes": ["By their coarse meshes of k-points, the list's energies can be several meV off.", "Spins are opposed in all of the Fe–Fe pairs at 4.24 Å and in none at 6.00 Å. The spins form alternating (110) layers, 3.0 Å apart.", "This is the lowest state found from 11 collinear starts. The list's distances and energies, per Fe, are from rougher runs with fewer k-points, on the structure relaxed from parallel spins. With the full k-points, and relaxed only where that promised a gain, this state lies 46 meV per Fe below parallel spins. Relaxing this order promised next to no gain, so its structure is the one to which the parallel start relaxed. The list leaves out further states, from +2.0 up."]}}